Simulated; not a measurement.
{"series": "Knocking Br, kicked with any ligands of its own, off bare Si(100), with buckled dimers (p(2×2)), along the normal, after a modification (added HBr)", "what_changes": "the coverage, and with it the site", "about": "These values are gathered from the members' own records, and the series may have further members that aren't given here. A pair of members is compared in the methods that have both. The methods disagree on it if two put it in opposite orders, each by more than any stated margin, and it's otherwise too close to tell if one is within that margin. Signs are counted likewise. A percentage is null where the mean size is within the margin. Agreement between methods doesn't show that they're right.", "quantities": [{"quantity": "the least kick that takes it off, in eV", "methods_and_checks": ["Molecular dynamics in r²SCAN in VASP, on few k-points, with each threshold found to within 3%. Where surfaces are compared, each has one site, chosen for its few bonds to the host, and beside a foreign atom if any is. It needn't be the easiest site. A group's atoms all get the same velocity, and the threshold for a recoil of just one of them could be quite different. A sample was searched again in other functionals. Three thresholds in r²SCAN were checked against electron-beam damage. A threshold's largest part is the energy to free an atom, which was checked by 24 elements' cohesive energies, without zero-point or spin–orbit terms. In r²SCAN those are a mean of 0.36 eV (6%) off, and the differences between elements 0.51 eV (25%), of which 94% have the right sign. The three thresholds meet the marks that were set beforehand, but those differences miss theirs, of 20%, so a comparison between elemental solids is rough."], "members": [{"member": "1 in the cell, or 0.8 per nm²: Br from atom 73, with 1 bond to Si", "r²SCAN": 4.77}, {"member": "2 in the cell, or 1.7 per nm²: Br from atom 73, with 1 bond to Si", "r²SCAN": 4.79}, {"member": "4 in the cell, or 3.4 per nm²: Br from atom 78, with 1 bond to Si", "r²SCAN": 4.88}, {"member": "6 in the cell, or 5.1 per nm²: Br from atom 82, with 1 bond to Si", "r²SCAN": 4.94}, {"member": "8 in the cell, or 6.8 per nm²: Br from atom 52, with 1 bond to Si", "note": "Br₂(SiH) leaves. Its own record lists doubts.", "r²SCAN": 4.0}]}, {"quantity": "the frozen removal energy, in eV", "methods_and_checks": ["In VASP, on few k-points. The energy to take the kicked atoms far away with every atom frozen, theirs and the slab's, as single points on the r²SCAN structure. The slab and the free atoms are each neutral, and each the lowest that a few starting spins led to. The other methods start from r²SCAN's electronic states, and only rVV10 has long-range dispersion. Nothing relaxes, so it's more than a desorption energy. It can't be measured."], "members": [{"member": "1 in the cell, or 0.8 per nm²: Br from atom 73, with 1 bond to Si", "r²SCAN": 3.64, "r²SCAN+rVV10": 3.75, "PBEsol": 3.81, "RPBE": 3.31, "HSE06": 3.6}, {"member": "2 in the cell, or 1.7 per nm²: Br from atom 73, with 1 bond to Si", "r²SCAN": 3.64, "r²SCAN+rVV10": 3.76, "PBEsol": 3.83, "RPBE": 3.32, "HSE06": 3.6}, {"member": "4 in the cell, or 3.4 per nm²: Br from atom 78, with 1 bond to Si", "r²SCAN": 3.65, "r²SCAN+rVV10": 3.78, "PBEsol": 3.84, "RPBE": 3.33, "HSE06": 3.6}, {"member": "6 in the cell, or 5.1 per nm²: Br from atom 82, with 1 bond to Si", "r²SCAN": 3.69, "r²SCAN+rVV10": 3.83, "PBEsol": 3.9, "RPBE": 3.31, "HSE06": 3.62}, {"member": "8 in the cell, or 6.8 per nm²: Br from atom 52, with 1 bond to Si", "note": "Its own record lists doubts.", "r²SCAN": 3.85, "r²SCAN+rVV10": 3.99, "PBEsol": 4.06, "RPBE": 3.42, "HSE06": 3.77}], "agreement": {"margin": 0.1, "all methods": {"on_each_member's_sign": {"agree": 5, "disagree": 0}, "on_each_pair's_order": {"agree": 2, "disagree": 0, "too_close_to_tell": 8}}, "r²SCAN+rVV10 against r²SCAN": {"on_each_member's_sign": {"agree": 5, "disagree": 0}, "on_each_pair's_order": {"agree": 4, "disagree": 0, "too_close_to_tell": 6}, "mean_difference": 0.128, "mean_absolute_difference_as_percent_of_the_mean_size": 3.5, "mean_absolute_difference_in_changes_between_members_as_percent_of_their_mean_size": null}, "PBEsol against r²SCAN": {"on_each_member's_sign": {"agree": 5, "disagree": 0}, "on_each_pair's_order": {"agree": 4, "disagree": 0, "too_close_to_tell": 6}, "mean_difference": 0.194, "mean_absolute_difference_as_percent_of_the_mean_size": 5.3, "mean_absolute_difference_in_changes_between_members_as_percent_of_their_mean_size": null}, "RPBE against r²SCAN": {"on_each_member's_sign": {"agree": 5, "disagree": 0}, "on_each_pair's_order": {"agree": 2, "disagree": 0, "too_close_to_tell": 8}, "mean_difference": -0.356, "mean_absolute_difference_as_percent_of_the_mean_size": 9.6, "mean_absolute_difference_in_changes_between_members_as_percent_of_their_mean_size": null}, "HSE06 against r²SCAN": {"on_each_member's_sign": {"agree": 5, "disagree": 0}, "on_each_pair's_order": {"agree": 4, "disagree": 0, "too_close_to_tell": 6}, "mean_difference": -0.056, "mean_absolute_difference_as_percent_of_the_mean_size": 1.5, "mean_absolute_difference_in_changes_between_members_as_percent_of_their_mean_size": null}}}]}